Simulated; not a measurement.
{"formula": "TaCl4F", "space_group": "I-4", "property": "spin–orbit splittings at the band edges", "method": {"name": "r²SCAN with spin–orbit coupling", "program": "dft", "known_error": "In our tests on 11 semiconductors with no atom heavier than tellurium, r²SCAN's split-off energies were typically 5% under the measured ones (in Carrier and Wei, arXiv:cond-mat/0403409), while its gaps are usually too narrow, and its spin splittings have had only one test against measurement (Sakano et al., arXiv:1205.3005)."}, "notes": ["The bands, and so the gap, were made self-consistent with spin–orbit coupling, with no atom moved.", "Coordinates of k are in the reciprocal axes of the conventional cell.", "The remaining notes are on the crystal's structure and ground state.", "In a crystal of molecules, the gap in r²SCAN+rVV10 was typically 35 to 45% narrower than by G₀W₀ in our tests."], "values": {"r²SCAN_gap_without_the_coupling_eV": 3.45, "r²SCAN_gap_with_the_coupling_eV": 3.36, "valence_top_at": "near k = (0.33, 0.08, 0.42)", "conduction_bottom_at": "near k = (0, 0, 0.42)", "valence_spin_splitting_meV": 19, "conduction_spin_splitting_meV": 0}, "structure": {"cell": {"a": 12.496, "c": 7.98}, "sites": [["Ta", "8g", 0.0475, 0.227, 0.0314], ["Cl", "8g", 0.0368, 0.2336, 0.743], ["Cl", "8g", 0.042, 0.1701, 0.3066], ["Cl", "8g", 0.0604, 0.6299, 0.0709], ["Cl", "8g", 0.1921, 0.7085, 0.4519], ["F", "8g", 0.0825, 0.8751, 0.0085]], "relaxed_in": "r²SCAN+rVV10", "starting_structure": "a calculated one from the Materials Project"}, "ground_state": {"method": "r²SCAN+rVV10", "program": "dft", "energy_above_hull_meV_per_atom": 0, "magnetic_order": "none"}, "notes_on_the_results": {"notes": ["Without the coupling, neither edge is a threefold level that lies clear of the other bands, so no split-off energy is given.", "Spins at the valence edge: the band's two branches lie 19 meV apart. The edge lies 0.114 Å⁻¹ from the zone-boundary point k = (0.5, 0, 0.5), where time reversal makes them meet, and 11 meV higher than the band there. The mean of the two branches is higher at the edge too, and without the coupling the edge already lies 0.11 Å⁻¹ from that point. So it has been moved by something besides the splitting, and no linear coefficient describes it. Close to that point the band's branches part by 2αk, with α of 0.14 eV Å roughly along [2 −3 2] and next to nothing across it, which doesn't count as the edge's.", "Spins at the conduction edge: the band's two branches lie within 1 meV of each other. The edge is a valley away from the k-points at which time reversal makes them meet, so it has no linear coefficient. Of such points the band comes nearest to the edge at Γ, 15 meV higher, near which its branches part by 2αk, with α of 0.09 eV Å across [0 0 1] and next to nothing along it."]}, "run_times": {"this_property": ["r²SCAN single point (24 atoms, 3×3×3 k-mesh): 35 s on 4 vCPUs (Intel Xeon).", "r²SCAN single point (24 atoms, 81 k-points): 21 s on 16 vCPUs (Intel Xeon).", "r²SCAN single point with band energies, 4 runs (24 atoms, 3×3×3 k-mesh): from 16 s (bands at 28 k-points) to 56 s (bands at 57 k-points) on 16 vCPUs (Intel Xeon), summing to 2.0 min.", "r²SCAN+SOC single point with band energies (24 atoms, 3×3×3 k-mesh, with a search for the band edges over many further k-points): 4.3 min on 16 vCPUs (Intel Xeon).", "Together these used 1.8 vCPU-hours."]}}